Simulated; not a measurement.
{"formula": "Pb2GeSbS5", "space_group": "Cmc2_1", "property": "Bader charges", "method": {"name": "r²SCAN+rVV10, with Bader's analysis of the density", "program": "our DFT code", "known_error": "In our tests on over 100 crystals, our DFT code's and VASP's mean charges of an element differed by 0.01 e in the median, and by about 0.3 e at most, in perchlorates, where our DFT code's match a calculation with all the electrons."}, "notes": ["Sites are numbered by element in the order of the structure's list, and are given only where an element's atoms differ by 0.05 e or more.", "A Bader charge is not an oxidation state: in a salt it's usually smaller, and in an alloy it also counts how the atoms share the space.", "Our own script averages the atoms' charges, and gives any maximum of the density on a bond between two like atoms of a non-metal or metalloid to those atoms.", "Electrons between the atoms, as in an electride, count as an atom's unless the density has a maximum there.", "The values leave out spin–orbit coupling."], "structure": {"cell": {"a": 4.21, "b": 17.281, "c": 11.866}, "sites": [["Pb", "4a", 0, 0.1165, 0], ["Pb", "4a", 0, 0.1216, 0.3548], ["Ge", "4a", 0, 0.455, 0.0899], ["Sb", "4a", 0, 0.2043, 0.704], ["S", "4a", 0, 0.0175, 0.665], ["S", "4a", 0, 0.2868, 0.3435], ["S", "4a", 0, 0.3279, 0.0323], ["S", "4a", 0, 0.3457, 0.6793], ["S", "4a", 0, 0.4862, 0.4204]], "relaxed_in": "r²SCAN+rVV10", "starting_structure": "a calculated one from the Alexandria database"}, "values": {"mean_charges_e": {"Pb": 1.11, "Ge": 1.1, "Sb": 1.21, "S": -0.91}, "charges_of_unlike_sites_e": {"S1": -0.82, "S2": -0.92, "S3": -0.91, "S4": -0.95, "S5": -0.93}, "mean_basin_volumes_Å3": {"Pb": 23.8, "Ge": 14.7, "Sb": 22.0, "S": 26.3}}, "ground_state": {"method": "r²SCAN+rVV10", "program": "our DFT code", "energy_above_hull_meV_per_atom": 58, "magnetic_order": "none"}, "run_times": {"this_property": ["Our DFT code, r²SCAN+rVV10 single point with Bader charges (18 atoms, 240 k-points): 31 s on 16 vCPUs (Intel Xeon)."]}}